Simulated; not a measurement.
{"formula": "CsThS2F", "space_group": "P2_1/m", "property": "electric field gradients and quadrupole couplings", "method": {"name": "r²SCAN+rVV10", "program": "dft", "known_error": "In our tests on 74 crystals, 83 quadrupole couplings of various elements lay typically 10% from the measured ones, and within 25% four times in five, though small ones can be far off."}, "notes": ["The gradients are for atoms at rest. Vzz is the tensor's principal value of largest size. A coupling is the size of eQVzz/h, for the isotope's tabulated quadrupole moment Q (Stone, IAEA, INDC(NDS)-0833, 2021). A site's number counts its element's sites in the structure's order.", "Spin–orbit coupling is left out, which can move the gradients at and beside Th. In our tests it moved some heavy elements' by next to nothing, and Bi's in Bi₂Se₃ by over half.", "We haven't compared a gradient at Th with measurement, so the known error doesn't cover it.", "The remaining notes are on the crystal's structure and ground state.", "The gap in r²SCAN+rVV10 is typically 20 to 30% too narrow, by our tests."], "structure": {"cell": {"a": 8.255, "b": 4.214, "c": 9.334, "beta": 107.63}, "sites": [["Cs", "2e", 0.2134, 0.25, 0.3045], ["Th", "2e", 0.3184, 0.25, 0.8218], ["S", "2e", 0.6739, 0.25, 0.9691], ["S", "2e", 0.6729, 0.25, 0.3649], ["F", "2e", 0.0432, 0.25, 0.7702]], "relaxed_in": "r²SCAN+rVV10", "starting_structure": "a calculated one from the Alexandria database"}, "values": {"sites": {"Cs": {"Vzz_1e21_V_per_m2": -2.09, "asymmetry": 0.09, "isotope": "133Cs", "quadrupole_coupling_size_MHz": 0.174, "highest_NQR_line_MHz": 0.037}, "Th": {"Vzz_1e21_V_per_m2": 20.6, "asymmetry": 0.33, "isotope": "229Th", "quadrupole_coupling_size_MHz": 1547, "highest_NQR_line_MHz": 454}, "S1": {"Vzz_1e21_V_per_m2": -0.75, "asymmetry": 0.25, "Vzz_axis": "towards a neighbouring Th", "isotope": "33S", "quadrupole_coupling_size_MHz": 1.26, "highest_NQR_line_MHz": 0.635}, "S2": {"Vzz_1e21_V_per_m2": 0.99, "asymmetry": 0.45, "Vzz_axis": "at 82° to its shortest bond (to Th)", "isotope": "33S", "quadrupole_coupling_size_MHz": 1.67, "highest_NQR_line_MHz": 0.861}, "F": {"Vzz_1e21_V_per_m2": 1.12, "asymmetry": 0.02}}}, "ground_state": {"method": "r²SCAN+rVV10", "program": "dft", "energy_above_hull_meV_per_atom": 37, "magnetic_order": "none"}, "notes_on_the_results": {"notes": ["By Löwdin's projections, S1's p orbital along the axis of Vzz holds 1.58 electrons, and the two across it 1.56 each on average; S2's p orbital along the axis of Vzz holds 1.60 electrons, and the two across it 1.55 each on average. These counts move charge from anions to cations, so they compare only between sites with like neighbours, and to about 0.03 electron. In our tests an imbalance of under 0.2 electron followed the gradient poorly."]}, "run_times": {"this_property": ["r²SCAN+rVV10 single point with electric field gradients (10 atoms, 140 k-points): 11 s on 16 vCPUs (Intel Xeon).", "r²SCAN+rVV10 single point (10 atoms, 140 k-points): 9 s on 16 vCPUs (AMD EPYC).", "Together these used 5.3 vCPU-minutes."]}}